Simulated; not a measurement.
{"formula": "SrNiGe3", "space_group": "I4mm", "property": "phonon-limited electrical resistivity", "method": {"name": "Harmonic phonons and their coupling to the electrons by linear response in r²SCAN, without spin–orbit coupling, and then the Boltzmann equation, whose result our own script scales to the converged plasma energy", "program": "dft", "known_error": "In our tests it gave 0.35 to 1.6 times the measured resistivities of 37 compounds, and typically 0.85 times."}, "notes": ["The mesh of phonons stands for a supercell 12 Å wide. The electrons' smearing of 0.4 eV, with which the phonons were calculated, can hide a weak charge-density wave. For the sums over the Fermi surface, the phonons and their coupling were interpolated onto a much denser mesh.", "The resistivity that is given without an axis is the inverse of the conductivity's mean over directions, the mean free path is a mean too, and the plasma energy a root mean square.", "In our tests on 20 superconductors, λ in r²SCAN was typically 1.5 times the value inferred from experiment."], "caution": "Some of these results are doubtful; see the notes after them.", "values": {"resistivity_300K_microohm_cm": 20, "resistivity_by_axis_300K_microohm_cm": {"a": 18, "c": 28}, "resistivity_rise_300K_percent_per_K": 0.36, "resistivity_77K_microohm_cm": 3.3, "resistivity_of_8nm_wire_along_best_of_three_axes_300K_microohm_cm": 33, "current_weighted_mean_free_path_300K_nm": 8.2, "drude_lifetime_300K_fs": 10, "electronic_thermal_conductivity_by_wiedemann_franz_300K_W_per_m_K": 36, "plasma_energy_eV": 4.8, "plasma_energy_by_axis_eV": {"a": 5.2, "c": 4.1}, "root_mean_square_fermi_speed_1e6_m_per_s": 0.7, "states_of_both_spins_at_fermi_level_per_eV_per_atom": 0.34, "electron_phonon_coupling_lambda": 0.42, "transport_electron_phonon_coupling": 0.41, "phonon_energy_below_which_half_of_the_transport_coupling_lies_meV": 16, "phonon_energy_below_which_half_of_the_resistivity_at_77K_lies_meV": 14}, "structure": {"cell": {"a": 4.364, "c": 9.976}, "sites": [["Sr", "2a", 0, 0, 0], ["Ni", "2a", 0, 0, 0.3484], ["Ge", "2a", 0, 0, 0.586], ["Ge", "4b", 0, 0.5, 0.249]], "relaxed_in": "r²SCAN", "starting_structure": "a calculated one from the Open Quantum Materials Database"}, "ground_state": {"method": "r²SCAN", "program": "dft", "energy_above_hull_meV_per_atom": 0, "magnetic_order": "none"}, "notes_on_the_results": {"notes": ["In μΩ cm, the resistivity is 1207 times the transport coupling, λ_tr, over the square of the plasma energy in eV, times 0.96 for how fully 300 K excites the phonons, and times 0.99 for the rest: the current favours the states that scatter least, and the bands change within kT of the Fermi level. The rise with temperature and the value at 77 K are by Ziman's formula, which at 77 K lay 10 to 80% above the full Boltzmann equation in our tests.", "The wire is a square one along a, the best of three directions at right angles, whose walls scatter every electron diffusely. Wires in other directions may differ: in our two tests on cubic metals, they gave up to 7% more in NiAl, and about twice as much in ReO₃.", "The mean free path isn't scaled to the converged plasma energy, and its convergence with the mesh for the Fermi surface wasn't checked. With an eighth of the points on the mesh for the Fermi surface, the resistivity comes out within 1%, and the wire's differs by under 1%. The full mesh's density of states is within 3% of the converged one. The phonons' own mesh wasn't refined. At q = (0.5, 0, 0.5) in the reciprocal axes of the cell that is given, where a distortion would double the primitive cell, the phonons are merely interpolated, so an instability there could be missed."]}, "run_times": {"this_property": ["r²SCAN single point, 2 runs (5 atoms): 5 s (128 k-points) and 12 s (972 k-points) on 4 vCPUs (AMD EPYC).", "r²SCAN relaxation (5 atoms, 400 k-points, 3 steps): 10 s on 4 vCPUs (AMD EPYC).", "r²SCAN DFPT electron–phonon coupling with its ground state, Boltzmann resistivity and Eliashberg equations (5 atoms, 432 k-points, 16-point q-mesh, 8,192-point fine k- and q-mesh): 36 min on 16 vCPUs (AMD EPYC).", "Together these used 9.7 vCPU-hours."]}}